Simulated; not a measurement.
{"formula": "AgIrO4", "space_group": "P-1", "property": "Bader charges", "method": {"name": "r²SCAN, with Bader's analysis of the density", "program": "our DFT code", "known_error": "In our tests on over 100 crystals, our DFT code's and VASP's mean charges of an element differed by 0.01 e in the median, and by about 0.3 e at most, in perchlorates, where our DFT code's match a calculation with all the electrons."}, "notes": ["Sites are numbered by element in the order of the structure's list, and are given only where an element's atoms differ by 0.05 e or more.", "A Bader charge is not an oxidation state: in a salt it's usually smaller, and in an alloy it also counts how the atoms share the space.", "Our own script averages the atoms' charges, and gives any maximum of the density on a bond between two like atoms of a non-metal or metalloid to those atoms.", "Electrons between the atoms, as in an electride, count as an atom's unless the density has a maximum there.", "The values leave out spin–orbit coupling.", "The remaining notes are on the crystal's structure and ground state.", "Without a U, r²SCAN can turn an insulating oxide or halide with moments into a metal.", "The magnetic orders were compared without spin–orbit coupling, which is strong on Ir, and can change which is lowest.", "r²SCAN can give a metal moments that are too large, or that the real one lacks, and can choose the wrong order."], "structure": {"cell": {"a": 4.844, "b": 5.123, "c": 5.963, "alpha": 89.59, "beta": 85.13, "gamma": 84.98}, "sites": [["Ag", "2i", 0.0193, 0.2375, 0.1753], ["Ir", "2i", 0.4897, 0.2516, 0.6495], ["O", "2i", 0.2288, 0.4046, 0.8651], ["O", "2i", 0.2805, 0.955, 0.5979], ["O", "2i", 0.2864, 0.8916, 0.1432], ["O", "2i", 0.2991, 0.452, 0.4099]], "relaxed_in": "r²SCAN", "starting_structure": "a calculated one from the Open Quantum Materials Database"}, "values": {"mean_charges_e": {"Ag": 1.1, "Ir": 2.25, "O": -0.84}, "charges_of_unlike_sites_e": {"O1": -0.81, "O2": -0.9, "O3": -0.77, "O4": -0.87}, "mean_basin_volumes_Å3": {"Ag": 14.7, "Ir": 10.9, "O": 12.0}}, "ground_state": {"method": "r²SCAN", "program": "our DFT code", "energy_above_hull_meV_per_atom": 58, "magnetic_order": "antiferromagnetic"}, "run_times": {"this_property": ["Our DFT code, r²SCAN single point with Bader charges (12 atoms, 600 k-points, spin-polarised): 2.8 min on 16 vCPUs (AMD EPYC)."]}}